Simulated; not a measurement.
{"material": "amorphous Pr₀.₆Ga₀.₄O₁.₅ on Si", "family": "amorphous insulators on silicon, germanium and other cubic channels", "design": {"channel": "Si", "host": "Pr", "guest": "Ga", "share": 0.4, "nitrogen": 0}, "what": "one cell of amorphous Pr₀.₆Ga₀.₄O₁.₅", "formula": "Ga16Pr24O60", "method": "Quenched from the melt with the learned potential PET-MAD, which also gave the vibrations, and relaxed with its cell in r²SCAN (our DFT code). The gap with vibrations is from one snapshot, so its difference from the gap at rest is noisy. A gap is at Γ. It passes over one filled level for every 20 anions, and up to as many empty ones that are spread over fewer than ten atoms. The optical permittivity is from r²SCAN in VASP.", "check_against_measurements": {"summary": "This method failed its check, against internal photoemission from one group on 12 channels and photoemission from seven groups on silicon. Between channels, a change in the insulator's conduction edge over the channel's valence edge was 0.68 eV off (root mean square), where 0.5 was allowed and predicting no change gives 0.70. A change of insulator was 0.69 eV off for electrons, against 0.64, and 0.87 for holes, against 0.92. Without silica, both were about twice as far off as predicting no change. Against internal photoemission, the conduction edges of insulators other than silica lay 0.5 eV too low on silicon, on average, and 0.5 eV too high on germanium. Barriers for holes were 0.7 eV too high on average, and Al₂O₃'s and HfO₂'s on silicon 0.9 to 2.3 eV too high. Nine of the alloy channels weren't compared, SiGe among them. The channel's gap, which the barrier for electrons subtracts, is unchecked, as are the density, the permittivity and the bonds.", "properties": {}}, "known_limit": "Where our DFT code holds a lanthanide's 4f shell in the core, it uses pslibrary's PAW files with an added f projector. That projector was set by agreement with VASP, so a repeat in VASP isn't wholly independent.", "caveats": ["The learned potential treated Pr as La. DFT has Pr with its 4f shell in the core, so the edges leave out any 4f levels.", "By our own rule, a cell is partly crystallised if its cations' strongest Bragg peak is over half a perfect crystal's. Glassy ones have 0.15 to 0.4 of it, and some lie between.", "The hybrid's gaps of these glasses can miss those of real films by about 2 eV either way. Silica's is 9.9 eV against a measured 8.9 (Afanas'ev and Stesmans, 2000)."], "quench_ps": 15.0, "partly_crystallised": false, "density_g_cm3": 5.955, "optical_permittivity_zz": 3.783, "gap_ev": {"r2scan": 3.693, "hse06": 4.695, "dielectric_dependent_pbe0": 5.559, "dielectric_dependent_pbe0_with_vibrations": 5.436}, "cations": {"Ga": {"anions_around": 4.062, "median_bond_angstrom": 1.852}, "Pr": {"anions_around": 6.833, "median_bond_angstrom": 2.462}}, "largest_force_left_ev_angstrom": 0.044, "structure_from_learned_potential": {"lattice_angstrom": [[11.595, 0.0, 0.0], [0.0, 11.595, 0.0], [0.0, 0.0, 11.595]], "sites_fractional": [["O", 0.4372, 0.6392, 0.8494], ["Ga", 0.4937, 0.1645, 0.5557], ["Pr", 0.804, 0.2927, 0.1329], ["O", 0.8682, 0.9926, 0.9043], ["Ga", 0.8056, 0.8523, 0.9519], ["O", 0.0563, 0.1759, 0.7807], ["Pr", 0.7986, 0.5457, 0.9155], ["Ga", 0.3959, 0.872, 0.4958], ["O", 0.3386, 0.2812, 0.989], ["Pr", 0.9097, 0.7511, 0.7054], ["Pr", 0.3075, 0.5122, 0.9582], ["O", 0.6222, 0.0166, 0.2983], ["O", 0.0368, 0.679, 0.2396], ["O", 0.8903, 0.0839, 0.6509], ["O", 0.5109, 0.5665, 0.6203], ["Pr", 0.2604, 0.1399, 0.4165], ["O", 0.4272, 0.8764, 0.8222], ["O", 0.9422, 0.3683, 0.2683], ["Pr", 0.9164, 0.2059, 0.3888], ["O", 0.5144, 0.4447, 0.3402], ["O", 0.1722, 0.4496, 0.6352], ["Ga", 0.581, 0.1654, 0.3083], ["O", 0.0308, 0.5384, 0.4412], ["O", 0.2483, 0.0403, 0.8932], ["O", 0.146, 0.3927, 0.8641], ["O", 0.3873, 0.4068, 0.7863], ["O", 0.7324, 0.4943, 0.4551], ["O", 0.6495, 0.6433, 0.9912], ["O", 0.3899, 0.024, 0.5123], ["Pr", 0.7139, 0.9316, 0.4707], ["Pr", 0.7153, 0.0671, 0.7768], ["Pr", 0.1323, 0.4486, 0.275], ["O", 0.0319, 0.8025, 0.552], ["O", 0.0635, 0.9085, 0.7825], ["O", 0.4607, 0.2102, 0.3978], ["O", 0.1247, 0.3, 0.4268], ["Pr", 0.1682, 0.7083, 0.4297], ["O", 0.9435, 0.5367, 0.7401], ["Ga", 0.4558, 0.3679, 0.2134], ["Pr", 0.5423, 0.2885, 0.9437], ["O", 0.6286, 0.4429, 0.8333], ["O", 0.1237, 0.0517, 0.5635], ["O", 0.4848, 0.4632, 0.0843], ["Pr", 0.4875, 0.6515, 0.3828], ["Ga", 0.5026, 0.5168, 0.7719], ["O", 0.9323, 0.3293, 0.577], ["Pr", 0.7444, 0.4436, 0.6522], ["Pr", 0.8562, 0.5869, 0.3228], ["Ga", 0.9226, 0.2337, 0.7061], ["O", 0.9012, 0.729, 0.9181], ["Pr", 0.4935, 0.7674, 0.0013], ["Pr", 0.2778, 0.9026, 0.1827], ["O", 0.7511, 0.8708, 0.6632], ["Ga", 0.4066, 0.0128, 0.9049], ["O", 0.1335, 0.4968, 0.075], ["O", 0.4511, 0.9665, 0.0544], ["Pr", 0.2463, 0.8123, 0.7723], ["Pr", 0.5849, 0.7656, 0.7111], ["O", 0.1065, 0.2342, 0.0654], ["O", 0.8093, 0.7762, 0.3619], ["O", 0.6934, 0.1688, 0.9857], ["O", 0.5449, 0.8097, 0.512], ["Pr", 0.6609, 0.0129, 0.099], ["Ga", 0.6324, 0.3756, 0.4232], ["O", 0.7419, 0.4951, 0.1638], ["O", 0.3009, 0.3366, 0.2255], ["Ga", 0.0475, 0.9413, 0.4786], ["O", 0.9129, 0.0027, 0.4191], ["Pr", 0.3743, 0.426, 0.5532], ["Ga", 0.0615, 0.41, 0.5293], ["Pr", 0.27, 0.23, 0.7912], ["Ga", 0.0959, 0.5087, 0.7641], ["Ga", 0.2611, 0.2236, 0.1137], ["Ga", 0.0364, 0.0354, 0.6957], ["O", 0.0864, 0.8978, 0.092], ["O", 0.8696, 0.1142, 0.2018], ["O", 0.7362, 0.6373, 0.733], ["O", 0.3487, 0.2309, 0.6013], ["Ga", 0.6076, 0.5646, 0.1235], ["O", 0.4778, 0.1351, 0.8331], ["O", 0.282, 0.7303, 0.044], ["Pr", 0.0796, 0.7003, 0.041], ["O", 0.5731, 0.329, 0.5651], ["O", 0.2962, 0.5524, 0.4022], ["O", 0.9095, 0.3878, 0.9892], ["O", 0.1603, 0.6355, 0.8375], ["Ga", 0.0629, 0.3718, 0.9983], ["O", 0.7113, 0.2554, 0.3532], ["O", 0.7857, 0.2732, 0.7654], ["O", 0.2669, 0.0975, 0.2068], ["O", 0.6549, 0.8829, 0.9035], ["Pr", 0.933, 0.8944, 0.2443], ["O", 0.7937, 0.8629, 0.1093], ["O", 0.1353, 0.9146, 0.3482], ["Pr", 0.0482, 0.0484, 0.9676], ["O", 0.552, 0.2447, 0.1693], ["O", 0.5335, 0.6828, 0.1982], ["O", 0.6201, 0.0792, 0.5914], ["O", 0.3539, 0.8056, 0.3514], ["O", 0.2983, 0.782, 0.5858]]}, "structure_after_r2scan": {"lattice_angstrom": [[11.279, -0.053, -0.175], [-0.053, 11.516, 0.308], [-0.175, 0.308, 11.727]], "sites_fractional": [["O", 0.4347, 0.644, 0.8416], ["Ga", 0.4925, 0.1655, 0.5565], ["Pr", 0.8027, 0.2911, 0.1457], ["O", 0.8675, 0.9927, 0.8904], ["Ga", 0.8016, 0.8546, 0.9512], ["O", 0.056, 0.1796, 0.7705], ["Pr", 0.7956, 0.5479, 0.9182], ["Ga", 0.4035, 0.8692, 0.4822], ["O", 0.3358, 0.2817, 0.9909], ["Pr", 0.9104, 0.7559, 0.7162], ["Pr", 0.3041, 0.5085, 0.9543], ["O", 0.6112, 0.0138, 0.305], ["O", 0.0537, 0.6593, 0.2373], ["O", 0.886, 0.0987, 0.6333], ["O", 0.5201, 0.5627, 0.6232], ["Pr", 0.2598, 0.143, 0.4116], ["O", 0.4172, 0.8811, 0.8146], ["O", 0.9507, 0.3555, 0.2728], ["Pr", 0.9177, 0.2047, 0.4124], ["O", 0.5181, 0.4475, 0.328], ["O", 0.1706, 0.454, 0.6397], ["Ga", 0.5805, 0.1647, 0.3133], ["O", 0.0294, 0.5404, 0.4381], ["O", 0.2499, 0.0529, 0.8945], ["O", 0.1395, 0.391, 0.8646], ["O", 0.385, 0.4102, 0.788], ["O", 0.7222, 0.5093, 0.4522], ["O", 0.6502, 0.6453, 0.9954], ["O", 0.3865, 0.0178, 0.5094], ["Pr", 0.7221, 0.9337, 0.472], ["Pr", 0.7049, 0.071, 0.7757], ["Pr", 0.1333, 0.4523, 0.2753], ["O", 0.0584, 0.7922, 0.5742], ["O", 0.0643, 0.9149, 0.7783], ["O", 0.4599, 0.2136, 0.3976], ["O", 0.1272, 0.3011, 0.4404], ["Pr", 0.1718, 0.7016, 0.4301], ["O", 0.9326, 0.5386, 0.7399], ["Ga", 0.4521, 0.3668, 0.2111], ["Pr", 0.5425, 0.2869, 0.9503], ["O", 0.6306, 0.4416, 0.8411], ["O", 0.1274, 0.0512, 0.5593], ["O", 0.4806, 0.4666, 0.081], ["Pr", 0.4961, 0.6468, 0.3812], ["Ga", 0.5042, 0.5218, 0.7768], ["O", 0.9211, 0.342, 0.5743], ["Pr", 0.7357, 0.4557, 0.6522], ["Pr", 0.8569, 0.5939, 0.3213], ["Ga", 0.9146, 0.2405, 0.7031], ["O", 0.9017, 0.7321, 0.921], ["Pr", 0.4903, 0.7661, 0.9933], ["Pr", 0.2852, 0.8995, 0.1786], ["O", 0.7537, 0.8756, 0.6653], ["Ga", 0.4077, 0.0116, 0.8994], ["O", 0.1325, 0.4903, 0.0715], ["O", 0.4508, 0.9616, 0.0516], ["Pr", 0.2394, 0.8068, 0.7465], ["Pr", 0.5765, 0.7733, 0.7042], ["O", 0.0981, 0.2209, 0.0575], ["O", 0.8241, 0.7825, 0.3633], ["O", 0.6974, 0.1696, 0.9991], ["O", 0.5564, 0.8059, 0.502], ["Pr", 0.6605, 0.01, 0.1113], ["Ga", 0.6336, 0.3777, 0.4223], ["O", 0.7467, 0.495, 0.1717], ["O", 0.294, 0.33, 0.2242], ["Ga", 0.0581, 0.9293, 0.4854], ["O", 0.9222, 0.9994, 0.426], ["Pr", 0.3732, 0.4267, 0.5632], ["Ga", 0.0615, 0.4121, 0.5301], ["Pr", 0.2667, 0.2361, 0.7915], ["Ga", 0.0896, 0.5102, 0.762], ["Ga", 0.256, 0.2188, 0.1135], ["Ga", 0.0333, 0.0435, 0.6855], ["O", 0.0892, 0.8968, 0.094], ["O", 0.8498, 0.1007, 0.2144], ["O", 0.728, 0.6419, 0.7389], ["O", 0.348, 0.2266, 0.6036], ["Ga", 0.6083, 0.5657, 0.1288], ["O", 0.4871, 0.1373, 0.8336], ["O", 0.2855, 0.727, 0.0422], ["Pr", 0.0832, 0.6994, 0.043], ["O", 0.5731, 0.3301, 0.5632], ["O", 0.301, 0.5464, 0.4051], ["O", 0.9004, 0.3861, 0.9943], ["O", 0.1542, 0.6377, 0.8337], ["Ga", 0.0572, 0.367, 0.9983], ["O", 0.7142, 0.2553, 0.363], ["O", 0.7758, 0.2729, 0.7614], ["O", 0.267, 0.0922, 0.2121], ["O", 0.6476, 0.8861, 0.8979], ["Pr", 0.9385, 0.9123, 0.2445], ["O", 0.798, 0.8636, 0.1059], ["O", 0.1353, 0.9023, 0.3529], ["Pr", 0.0524, 0.0443, 0.9555], ["O", 0.5554, 0.2481, 0.1719], ["O", 0.539, 0.6866, 0.1969], ["O", 0.6183, 0.0733, 0.5892], ["O", 0.3579, 0.8003, 0.345], ["O", 0.3188, 0.7662, 0.5781]]}, "run_times": ["r²SCAN and HSE06 on the channel's crystal in our DFT code (8 atoms): 26 s on 16 vCPUs (Intel Xeon).", "melt, quench and vibrations of the glass with PET-MAD, 6 runs (100 atoms): 980 to 1,874 s each on 4 vCPUs (AMD EPYC, Intel Xeon).", "r²SCAN relaxation of the glass in our DFT code, 6 runs (100 atoms): 246 to 1,194 s each on 16 vCPUs (Intel Xeon).", "levels of the glass in our DFT code, once with HSE06 and twice with dielectric-dependent PBE0, 6 runs (100 atoms): 304 to 681 s each on 16 vCPUs (AMD EPYC, Intel Xeon).", "melt and quench of the insulator on the channel with PET-MAD, 10 runs (219 atoms): 520 to 1,505 s each on 16 vCPUs (AMD EPYC, Intel Xeon).", "r²SCAN relaxation of the stack in our DFT code, 10 runs (219 atoms): 236 to 519 s each on 16 vCPUs (Intel Xeon)."]}